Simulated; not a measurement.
{"formula": "BaSr2MgSi2O8", "space_group": "P-3m1", "property": "point defect", "of": {"defect": "Mg vacancy"}, "method": {"name": "r²SCAN supercell at one k-point, searched from several starting structures in PBEsol, corrected for its size, and set against HSE06's band edges", "program": "VASP 6.6.1, with our DFT code for the band edges and the permittivity, and pydefect 0.10.1 for the correction", "known_error": "This sort of defect wasn't checked systematically, but donors' levels deeper than 0.1 eV were 0.4 eV from measured ones on average, and anion vacancies' 0.6 eV, and localised holes were up to 0.8 eV too deep; formation energies were 0.5 eV off for Schottky and Frenkel pairs, nearly all in halides, and a like calculation of neutral oxygen vacancies was 0.8 eV off."}, "notes": ["Charges from +2 to −2 were calculated, in a supercell of 84 atoms whose images lie 9.5 Å apart. There, at one mean-value k-point, away from Γ, VASP relaxed 23 defect structures with PBEsol, and then, with r²SCAN, the best at each charge that the defect held. A relaxation stops, often at its first step in the second functional, once it is predicted to gain under 4 meV more in the first or 8 meV in the second, and that gain is counted. One that runs out of steps may have up to 50 meV left. The size correction (after Kumagai and Oba) uses a static permittivity of 9.8 to 18.4 by axis.", "At a charge of 0 or above, the vacancy's holes can bond the anions around it in many ways. So further starting structures brought those anions together, or moved one towards the empty site. The most promising new structures, if any, were also relaxed in r²SCAN, and count where it finds them clearly lower. A still lower one isn't ruled out.", "Each charge's spin was chosen at a k-point that splits degenerate levels, and in PBEsol unless another came close there, so a higher one may be the true one. Only the nearest neighbours are listed, so longer bonds may be left out. HSE06 often makes so wide a gap too narrow, by a few tenths of an eV or, in the widest, by over 2 eV, so levels may lie further from one edge or both than is given, and one just inside the true gap may be missed. The edges' error also passes into the formation energies of charged states, and of those with a shallow or localised carrier.", "The remaining notes are on the crystal's structure and ground state.", "The gap in r²SCAN is typically 20 to 30% too narrow, by our tests."], "caution": "Some of these results are doubtful; see the notes after them.", "values": {"host_band_gap_eV": 6.66, "stable_charges": null, "transition_levels": [{"charges": "0/-1", "above_valence_band_eV": null, "below_conduction_band_eV": null}, {"charges": "-1/-2", "above_valence_band_eV": 1.31, "below_conduction_band_eV": 5.35, "kind": "hole localised at the defect"}], "formation_energy_with_fermi_level_at_valence_band_top_eV": {"+2": 2.99, "0": null, "-1": 5.01, "-2": 6.33}, "formation_energy_with_fermi_level_in_mid_gap_eV": -0.33, "growth_for_these_energies": {"favours_the_defect": "most", "chemical_potentials_from_elements_at_0_K_eV": {"Mg": -5.22}, "in_equilibrium_with": ["O₂ gas at 1000 K and 1 bar", "solid BaSrSiO₄ (structure by analogy)", "solid SrSiO₃ from the Materials Project"]}, "opposite_growth": {"chemical_potentials_from_elements_at_0_K_eV": {"Mg": -0.8}, "in_equilibrium_with": ["solid MgO from the Materials Project", "solid BaSrSiO₄ (structure by analogy)", "solid Sr₂SiO₄ from the Materials Project", "solid BaSi₂ from the Materials Project"], "adds_to_formation_energy_eV": 4.43}, "unpaired_electrons": {"-1": 1, "-2": 0}, "capture_of_a_carrier": {"charge_before": -1, "captures": "electron", "zero_phonon_line_eV": 5.35, "relaxation_energy_eV": 1.28, "mean_phonon_energy_meV": 59, "huang_rhys_factor": 21.7, "classical_barrier_to_nonradiative_capture_eV": 3.25, "emission_peak_if_radiative_eV": 4.07, "emission_width_at_300_K_eV": 0.71}}, "structure": {"cell": {"a": 5.495, "c": 7.02}, "sites": [["Ba", "1a", 0, 0, 0], ["Sr", "2d", "1/3", "2/3", 0.3381], ["Mg", "1b", 0, 0, 0.5], ["Si", "2d", "1/3", "2/3", 0.7706], ["O", "2d", "1/3", "2/3", 0.9988], ["O", "6i", 0.1751, 0.8249, 0.6771]], "relaxed_in": "r²SCAN", "starting_structure": "a calculated one from the Materials Project"}, "ground_state": {"method": "r²SCAN", "program": "our DFT code", "energy_above_hull_meV_per_atom": 0, "magnetic_order": "none"}, "notes_on_the_results": {"notes": ["Aligned by the mean electrostatic potential, HSE06's valence-band top lies 0.80 eV below r²SCAN's, and its conduction-band bottom 0.13 eV above r²SCAN's, whose gap is 5.74 eV with the supercell's settings. Unless it is said below, a deep level stays put while those edges move, so its depth changes by that edge's shift.", "The level (0/−1) isn't given: a further hole may well be held like the one before it, but this method can't show how deeply. At the level (−1/−2) the hole is localised on a pair of O that were 2.71 Å apart. Its energy is taken from the orbital that it empties, in the distorted cell with that orbital filled, since r²SCAN would spread it out, and moves with the valence-band top from r²SCAN to HSE06.", "At a charge of −2, its 6 nearest O (at first 2.08 Å away) move about 0.2 Å outwards. At a charge of +2, with two unpaired electrons and 83% of the atoms' spin on two O, one Si atom nearby moves 1.0 Å away from the site, and then has 4 O at 1.59 to 1.81 Å, while one other Si atom moves 1.0 Å away from the site, and two O have formed a bond of 1.25 Å. At a charge of −1 the defect has the localised hole. It is shared by two O, which close from 2.71 to 2.49 Å and hold 54% and 32% of its orbital.", "At a charge of −1 the defect can capture an electron from the conduction-band bottom, which frees 5.35 eV. The atoms then move, by 3.8 amu^½ Å in mass-weighted distance, and give 1.28 eV to phonons, so the emission peaks at 4.07 eV. Of that relaxation, 0.39 eV is the correction for the cell's size, mostly for the ions' polarisation beyond it. The motion and its forces are only those within the cell. By the forces that set off that motion, the phonons' mean energy is 59 meV, and so the Huang–Rhys factor is 22. That makes the band 0.64 eV wide at half its height in the cold, and 0.71 eV at 300 K. The two states' parabolas cross 3.2 eV up, which is the classical barrier to capture without light. Any error in HSE06's gap passes into these energies. Stiff modes rule the phonons' mean energy, so the Huang–Rhys factor is a lower bound. In our tests in GaN, this method's emission peaks were 0.15 to 0.9 eV too low.", "These further numbers aren't settled. By r²SCAN's own states, at +2, +1, 0, −1 and −2, without the trapped one, the metastable (0/−1) lies 0.04 eV above the valence-band top, and (+2/−2) lies 0.83 eV above the valence-band top. A carrier in a wide orbital is counted from its band edge there, and moves with it from r²SCAN to HSE06. The energy of so spread a hole depends on the cell. At its one k-point, the perfect crystal's highest filled level lies 0.05 eV below the valence-band top.", "By this method a hole also traps itself in the perfect crystal, by 0.92 eV, so no more than the rest of its depth binds it to the defect. Whether a charge more positive than 0 is stable isn't known, since that turns on an energy that this method can't give.", "These numbers aren't settled, and are only for information. The charges that came out stable are +2, −1 and −2. With the Fermi level at the valence-band top, the formation energy came out at 4.00 eV at a charge of +1 and 4.86 eV or less at 0. A bound isn't a run's energy, but that of the next charge with a weakly bound carrier added. Counted from the valence-band top, the runs put the level (+2/−1) at 0.67 eV.", "O₂ is taken as no richer than at 1000 K and 1 bar, and all else is at 0 K. With the Fermi level less than 3.50 eV below the conduction-band bottom its energy is below zero, so it would form until it had pushed the Fermi level back."]}, "run_times": {"this_property": ["Our DFT code, r²SCAN single point (14 atoms, 72 k-points): 6 s on 4 vCPUs (AMD EPYC).", "Our DFT code, HSE06 single point (14 atoms, 36 k-points): 16 s on 16 vCPUs (AMD EPYC).", "Our DFT code, r²SCAN single point with band energies (14 atoms, 108 k-points, bands at 4 k-points): 10 s on 4 vCPUs (AMD EPYC).", "Our DFT code, r²SCAN DFPT Γ-point phonons, permittivity and Born charges with their ground state (14 atoms, 72 k-points, further k-points of its own for the field's response): 21 s on 16 vCPUs (AMD EPYC).", "pydefect, finite-size charge corrections, 29 runs: 2 to 7 s each on 4 vCPUs, summing to 82 s.", "Its runs, timed or not, include those on the perfect crystal, and any on an element, but not those behind its hull of competing phases."]}}